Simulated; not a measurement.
{"property": "adsorption energy", "adsorbate": "butanal", "adsorbate_name": "butanal", "adsorbate_formula": "C4H8O", "surface": "dried amorphous SiO₂, with strained, exposed Si and 1.4 free OH per nm²", "series": ["Adsorption of aldehydes and ketones on dried amorphous SiO₂, with strained, exposed Si and 1.4 free OH per nm², changing the groups on the carbonyl", "Adsorption of butanal on amorphous SiO₂, changing how the surface is ended"], "definition": "The energy of the slab with one adsorbate, less those of the relaxed clean slab and the free adsorbate, so that a negative one means binding. It has no zero-point, thermal or spin–orbit term.", "method": "Plane-wave PAW DFT, with a dipole correction and Gaussian smearing of 0.01 eV, extrapolated to none. r²SCAN+rVV10 relaxed the slabs at a cutoff of 570 eV with the Γ point. rev-vdW-DF2, RPBE-D3, HSE06-D3 and ωB97M-V are self-consistent single points on those structures, at 510 eV (570 for ωB97M-V). D3 is the dftd3 library's, with zero damping for RPBE and Becke–Johnson damping for HSE06. The free adsorbate is in a box, at Γ, relaxed from a conformer that the learned potential OrbMol chose. The DFT code's cutoffs are the middle of a smooth edge, and its single points have its search for lower electronic states. The slab's runs have no spin, and that with the adsorbate was tested for a magnetic state.", "slab": "The slab was cut from a glass that the learned potential PET-MAD-S 1.6 quenched from the melt, and that r²SCAN+rVV10 relaxed to zero stress. Its lower part is held, and the cut bonds there are capped with H or OH. That potential chose which silanols to condense, and annealed the top, and r²SCAN+rVV10 then chose among several forms. Its cell has 58 O, 29 Si and 8 H, and one adsorbate on one side, which is 0.69 per nm².", "search": "The learned potential PET-MAD with D3 and another learned potential proposed poses from 240 starts and 48 further moves. DFT took a few steps in 12 trials, and went on to relax 7. The search was for the whole molecule, and didn't look for its reactions, whose products may lie much lower. Starts were put in contact, so a barrier may lie between the gas and a structure here.", "known_errors": "Against 14 measured energies of small molecules on hydroxylated silica, r²SCAN+rVV10 failed our check. It missed them by 0.51 eV on average (95% of their mean), mostly binding too strongly, and changes between like cases by 0.30 eV (326%). The other methods' errors in the energies were 83% in rev-vdW-DF2, 78% in RPBE-D3, 101% in HSE06-D3 and 93% in ωB97M-V. All but one of those cases set a powder against the best site of a small patch of glass, which has deep hollows and strained Si. They leave out additions across a Si–O bond, by a rule made after the first results. On quartz, the one crystal, r²SCAN+rVV10's error was 5%. In 76 adsorptions of molecules on silicon and, less often, its oxide and nitride, mostly weak ones, the mean differences from our values corrected to CCSD(T) were 8% (0.05 eV) for r²SCAN+rVV10, 10% for rev-vdW-DF2, 12% for ωB97M-V, 15% for RPBE-D3 and 17% for HSE06-D3. In 70 random cases, two searches that were at least as thorough as this one differed by over 0.05 eV in five (by up to 1.2 eV, or about 50%), and in a sixth only one of them found a minimum with the molecule whole. So a lower structure is missed in a few per cent or more. In 25 cases, 1.3 to 2 times the area moved the energy by 0.02 eV on average (1%), and 0.19 at most. In 27 cases on nine crystalline faces, a slab half as thick again moved it by 0.01 eV on average (1%) and 0.08 at most, but on rutile TiO₂(110) the thickness moved it by up to 0.3 eV (12%). ", "notes": ["This is one patch of 1.5 nm² of one glass, whose sites differ from each other and from other patches'. It has strained small rings, and hollows about 5 Å deep. Its two silanols are a vicinal pair, with no hydrogen bond. One top Si is strongly flattened, and may be unusually reactive.", "The energies here count from a higher, metastable form."], "lower_product_from_another_start": {"about": "So in r²SCAN+rVV10 the whole adsorbate is at best metastable. The barrier to this wasn't calculated and may be high, and other products may lie lower.", "binding": "Its O is bonded to 1 Si of the surface; 1 of its C is bonded to 1 O of the surface. It has gone into one of the slab's bonds. Within the slab 1 Si–O bond opened."}, "in_r²SCAN+rVV10": {"geometry": {"about": "A bond here is a distance within 0.4 Å of the sum of two covalent radii, or 0.3 Å with H.", "binding": "Its O is bonded to 1 Si of the surface.", "bonds_to_the_surface": {"adsorbate O (which had bonds to 1 C) to surface Si (which had bonds to 4 O)": {"ang": [1.84], "bond_index_ICOBI": [0.44]}}, "height_of_its_lowest_O_over_the_outermost_O_ang": 0.33, "its_most_changed_bonds_free_and_adsorbed_ang": {"C–C": [[1.518, 1.559], [1.499, 1.463], [1.522, 1.52]], "C–O": [[1.204, 1.238]], "C–H": [[1.115, 1.098], [1.099, 1.087], [1.099, 1.093], [1.092, 1.09]]}, "largest_move_in_the_slab_but_for_H_ang": {"O": 0.35}, "shortest_distance_to_its_periodic_images_ang": 7.62}, "parts_of_the_energy_eV": {"straining_the_slab": 0.88, "straining_the_adsorbate": 0.16, "joining_the_two_in_those_shapes": -2.34}, "rVV10's_term_within_the_whole_eV": -0.29, "bader_charges_e": {"net_on_the_adsorbate's_atoms": 0.03, "at_its_closest_bonds_before_and_after": {"adsorbate O (which had bonds to 1 C)": [-1.17, -1.29], "surface Si (which had bonds to 4 O)": [3.31, 3.34]}}, "dipole_of_the_free_adsorbate_debye": 2.65, "shift_of_the_vacuum_level_on_adsorption_eV": -1.18, "other_relaxed_structures": [{"binding": "No atom of it is within bonding distance of the surface. It accepts 1 hydrogen bond.", "energy_from_the_same_zero_eV": -0.83}], "structure": {"about": "In Å, from the slab's nearest atom, with z along the outward normal.", "cell_ang": [[12.048, 0.0, 0.0], [-0.184, 12.041, 0.0], [0.0, 0.0, 31.0]], "adsorbate": ["C -2.50 -3.05 3.11", "C -1.47 -1.93 3.22", "C -0.20 -2.28 2.39", "C 0.67 -1.11 2.48", "O 0.75 -0.18 1.67", "H -3.38 -2.81 3.70", "H -2.09 -4.00 3.47", "H -2.80 -3.19 2.07", "H -1.89 -1.00 2.83", "H -1.20 -1.76 4.26", "H -0.48 -2.50 1.36", "H 0.29 -3.14 2.84", "H 1.27 -0.98 3.39"], "nearest_atoms_of_the_slab": ["Si 0.00 0.00 0.00", "O -1.52 -0.83 0.11", "O -0.71 1.45 0.59", "O 0.95 -1.38 -0.46", "H -2.78 -5.70 1.10", "O -1.82 -5.67 1.18", "O -4.37 -1.39 0.52", "O 1.00 0.99 -0.93", "Si -3.13 -0.45 -0.08", "O -3.25 1.10 0.51", "O 2.88 -4.74 0.98", "O -1.16 -2.16 -2.29", "Si 2.13 -1.84 -1.48", "Si -5.61 -2.11 -0.33"]}}, "orbital_levels_from_the_vacuum_eV": {"about": "A thin slab's edges differ from a thick crystal's, and may be those of either face. An empty level within 1.2 eV of the vacuum is left out.", "r²SCAN+rVV10": {"clean_slab_over_the_whole_zone": {"highest_filled": -8.0, "lowest_empty": -2.19}, "free_adsorbate": {"highest_filled": -6.1, "lowest_empty": -1.57}, "with_the_adsorbate_on_the_mesh": {"highest_filled": -6.46, "lowest_empty": -3.32, "shares_of_those_on_the_adsorbate": [0.0, 0.97]}}, "HSE06": {"clean_slab_over_the_whole_zone": {"highest_filled": -8.93, "lowest_empty": -2.01}, "free_adsorbate": {"highest_filled": -7.01}, "with_the_adsorbate_on_the_mesh": {"highest_filled": -7.35, "lowest_empty": -2.83, "shares_of_those_on_the_adsorbate": [0.0, 0.97]}}}, "runs_below": "They are those on the slab with its adsorbate, and any that ran out of memory. The references' had like inputs, and are left out with their warnings. The first steps were stopped after six on purpose, which the DFT code can call a failure.", "run_times": ["relaxations with a learned potential, and not DFT (108 atoms): 98 s on one shared H100.", "search for poses with the learned potential PET-MAD-S 1.6.0 and D3 (108 atoms): 1,493 s on 16 vCPUs (AMD EPYC).", "r²SCAN+rVV10 first steps from several poses in the DFT code, 4 runs (108 atoms): 126 to 331 s each on 8 vCPUs (AMD EPYC, Intel Xeon).", "r²SCAN+rVV10 relaxation, 7 runs (108 atoms): 67 to 411 s each on 8 vCPUs (AMD EPYC, Intel Xeon).", "r²SCAN+rVV10 single point, 4 runs (108 atoms): 72 to 178 s each on 8 vCPUs (AMD EPYC).", "rev-vdW-DF2 and RPBE single points, 2 runs (108 atoms): 36 to 54 s each on 8 vCPUs (AMD EPYC, Intel Xeon).", "HSE06 single point, 2 runs (108 atoms): 258 to 283 s each on 8 vCPUs (AMD EPYC).", "ωB97M-V single point, 2 runs (108 atoms): 651 to 829 s each on 8 vCPUs (AMD EPYC)."]}